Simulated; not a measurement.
{"formula": "RbSrBr3", "space_group": "R-3", "property": "effective masses", "method": {"name": "r²SCAN+rVV10 without spin–orbit coupling or phonons, as the bare bands' conductivity masses, averaged over each edge's carriers at 300 K", "program": "The DFT code and BoltzTraP2 26.3.1", "known_error": "We have no test on bands as narrow as its holes', whose masses depend strongly on the functional, and whose real carriers often hop as small polarons, while in our tests the electrons' masses of 12 semiconductors were 8% off HSE06's."}, "notes": ["A carrier's mass is the harmonic mean over directions.", "The distance to the next band is the least at one k-point, among the states within 0.1 eV of the edge.", "The remaining notes are on the crystal's structure and ground state.", "The gap of a halide in r²SCAN+rVV10 is typically 25 to 35% too narrow, by our tests."], "caution": "Some of these results are doubtful; see the notes after them.", "values": {"electron_mass_mₑ": 0.4, "electron_masses_by_direction_mₑ": {"in the ab plane": 0.4, "along c": 0.41}, "electron_density_of_states_mass_mₑ": 0.4, "effective_density_of_conduction_states_at_300_K_per_cm3": 6.2e+18, "conduction_bottom_at": "Γ", "distance_to_the_next_conduction_band_eV": 1.38, "hole_mass_mₑ": 7.5, "hole_masses_by_direction_mₑ": {"in the ab plane": 8.3, "along c": 6.3}, "hole_density_of_states_mass_mₑ": 7.2, "effective_density_of_valence_states_at_300_K_per_cm3": 4.9e+20, "valence_top_at": "Γ", "distance_to_the_next_valence_band_eV": 0.0}, "structure": {"cell": {"a": 8.011, "c": 21.898}, "sites": [["Rb", "6c", 0, 0, 0.138], ["Sr", "6c", 0, 0, 0.3419], ["Br", "18f", 0.0169, 0.3952, 0.9201]], "relaxed_in": "r²SCAN+rVV10", "starting_structure": "a calculated one from the Alexandria database"}, "ground_state": {"method": "r²SCAN+rVV10", "program": "dft", "energy_above_hull_meV_per_atom": 54, "magnetic_order": "none"}, "notes_on_the_results": {"notes": ["A check of the slopes at some points suggests that the interpolation makes the holes about 12% too heavy.", "The remaining notes are on the crystal's structure and ground state.", "Another structure of this formula, one built by analogy with a form of RbSrI₃, in space group Cmcm, lies 36 meV per atom below the crystal."]}, "run_times": {"this_property": ["r²SCAN+rVV10 single point with band energies, 2 runs (10 atoms, 3×3×3 k-mesh): 8 s (bands at 19 k-points) and 20 s (bands at 23 k-points) on 4 vCPUs.", "r²SCAN+rVV10 single point with band energies, 4 runs (10 atoms, 3×3×3 k-mesh): from 8 s (bands at 154 k-points) to 15 s (bands at 320 k-points) on 16 vCPUs, summing to 45 s.", "BoltzTraP2, band interpolation and Boltzmann transport (10 atoms, 10 bands, 318 irreducible k-points): 14 s on 4 vCPUs (AMD EPYC).", "Together these used 15 vCPU-minutes."]}}